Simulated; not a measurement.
{"formula": "PbPd(BO3)2", "space_group": "R-3", "property": "effective masses", "method": {"name": "r²SCAN without spin–orbit coupling or phonons, as the bare bands' conductivity masses, averaged over each edge's carriers at 300 K", "program": "The DFT code and BoltzTraP2 26.3.1", "known_error": "We have no test on the edges of a gap that may lie between d levels, whose masses depend strongly on the functional."}, "notes": ["A carrier's mass is the harmonic mean over directions.", "The distance to the next band is the least at one k-point, among the states within 0.1 eV of the edge.", "Spin–orbit coupling on its heavy atoms can change the masses markedly.", "Coordinates of k are in the reciprocal axes of the conventional cell.", "The remaining notes are on the crystal's structure and ground state.", "In our tests on compounds of Rh, Ir, Pd, Pt or Au with oxygen or a halogen, the gap in r²SCAN was typically 30 to 50% narrower than HSE06's, which may itself be too wide."], "caution": "Some of these results are doubtful; see the notes after them.", "structure": {"cell": {"a": 4.854, "c": 17.006}, "sites": [["Pb", "3a", 0, 0, 0], ["Pd", "3b", 0, 0, 0.5], ["B", "6c", 0, 0, 0.2294], ["O", "18f", 0.0332, 0.405, 0.9014]], "relaxed_in": "r²SCAN", "starting_structure": "a calculated one from the Alexandria database"}, "values": {"electron_mass_mₑ": 2.8, "electron_masses_by_direction_mₑ": {"in the ab plane": 2.4, "along c": 4.0}, "electron_density_of_states_mass_mₑ": 6.0, "effective_density_of_conduction_states_at_300_K_per_cm3": 3.7e+20, "conduction_bottom_at": "zone-boundary point k = (0.5, 0, 0.5)", "distance_to_the_next_conduction_band_eV": 0.18, "hole_mass_mₑ": 2.2, "hole_masses_by_direction_mₑ": {"in the ab plane": 1.9, "along c": 2.8}, "hole_density_of_states_mass_mₑ": 5.7, "effective_density_of_valence_states_at_300_K_per_cm3": 3.4e+20, "valence_top_at": "zone-boundary point k = (0, 0.5, 1)", "distance_to_the_next_valence_band_eV": 0.44}, "ground_state": {"method": "r²SCAN", "program": "dft", "energy_above_hull_meV_per_atom": 40, "magnetic_order": "none"}, "notes_on_the_results": {"notes": ["HSE06 puts the valence top near k = (0.22, 0.22, 0.67), so the holes' masses may differ from these."]}, "run_times": {"this_property": ["r²SCAN single point with band energies (10 atoms, 81 k-points, bands at 114 k-points): 13 s on 4 vCPUs (Intel Xeon).", "r²SCAN single point with band energies, 4 runs (10 atoms, 81 k-points): from 7 s (bands at 266 k-points) to 15 s (bands at 282 k-points) on 16 vCPUs (Intel Xeon), summing to 41 s.", "BoltzTraP2, band interpolation and Boltzmann transport (10 atoms, 4 bands, 622 irreducible k-points): 11 s on 4 vCPUs (Intel Xeon).", "Together these used 13 vCPU-minutes."]}}